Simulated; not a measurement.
{"formula": "Sr2Ir2O7", "space_group": "Fd-3m", "property": "magnetic ground state among collinear orders", "method": {"name": "r²SCAN", "program": "dft", "known_error": "On oxides and halides that come out as metals without a U in our tests, it told rightly whether a magnet has a net moment or is an antiferromagnet in 25 of 44, and gave moments to 32 of 38 that have no magnetic order. Its competing phases and elements may have used one too. Put on one zero, their energies agreed within 0.13 meV per atom in nine of ten, but about one magnetic run in fifty ended in another state."}, "notes": ["The moments are spins alone, and a site's is that within a sphere whose radius is about 0.4 of its atom's shortest bond.", "A label such as O1 counts that element's sites, in the structure's order.", "The values with spin–orbit coupling rest on a further run, with no atom moved and the spins started along c. All the others leave it out.", "Without a U, r²SCAN can turn an insulating oxide or halide with moments into a metal.", "r²SCAN can give a metal moments that are too large, or that the real one lacks, and can choose the wrong order."], "caution": "Some of these results are doubtful; see the notes after them.", "values": {"magnetic_order": "ferromagnetic", "kind_of_order_is_decided_in_this_method": true, "net_moment_μB_per_formula_unit": 1.02, "magnetisation_T": 0.083, "site_moments_μB": {"Ir": 0.19, "O1": 0.16, "O2": 0.05}, "spin_polarisation_at_fermi_level_percent": -57, "with_spin_orbit": {"sizes_of_spin_moments_μB": {"Ir": 0.0, "O": {"from": 0.0, "to": 0.15}}, "net_spin_moment_μB_per_formula_unit": 0.16}, "without_it_on_the_same_k_points": {"sizes_of_spin_moments_μB": {"Ir": 0.17, "O": {"from": 0.05, "to": 0.16}}, "net_spin_moment_μB_per_formula_unit": 0.95}, "list_of_orders": [{"order": "parallel spins", "energy_meV_per_magnetic_atom": 0}, {"order": "spins opposed in 2/3 of the Ir–Ir pairs at 3.69 Å (0.3 μB on Ir)", "energy_meV_per_magnetic_atom": 6.1}, {"order": "spins opposed in 1/3 of the Ir–Ir pairs at 3.69 Å", "energy_meV_per_magnetic_atom": 7.8}, {"order": "no moments", "energy_meV_per_magnetic_atom": 24}]}, "structure": {"origin_choice": 2, "cell": {"a": 10.43}, "sites": [["Sr", "16c", 0, 0, 0], ["Ir", "16d", 0.5, 0.5, 0.5], ["O", "8a", 0.125, 0.125, 0.125], ["O", "48f", 0.433, 0.125, 0.125]], "relaxed_in": "r²SCAN", "starting_structure": "a calculated one from the Alexandria database"}, "ground_state": {"method": "r²SCAN", "program": "dft", "energy_above_hull_meV_per_atom": 70}, "notes_on_the_results": {"notes": ["By their coarse meshes of k-points, the list's energies can be several meV off.", "The polarisation is averaged over about 0.1 eV, and is negative since it favours the minority spin.", "The crystal lies 70 meV per atom above another structure of this formula, one built by analogy with a form of Sr₂Sb₂O₇, in space group Imma.", "This is the lowest state found from 13 collinear starts. The list's distances and energies, per Ir, are from rougher runs with fewer k-points, on the structure relaxed from parallel spins. With the two compared states relaxed and with the full k-points, the best other state lies 4.9 meV per Ir higher.", "Spin–orbit coupling takes the ground state's density of states at the Fermi level from 0.55 to 0.39 per eV per atom. So large a change may come from a sharp peak, and is then unreliable."]}}